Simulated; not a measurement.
{"formula": "CaNi3(P2O7)2", "space_group": "P2_1/c", "property": "Bader charges", "method": {"name": "r²SCAN+U (U = 2.4 eV on Ni), with Bader's analysis of the density", "program": "our DFT code", "known_error": "In our tests on over 100 crystals, our DFT code's and VASP's mean charges of an element differed by 0.01 e in the median, and by about 0.3 e at most, in perchlorates, where our DFT code's match a calculation with all the electrons."}, "notes": ["Sites are numbered by element in the order of the structure's list, and are given only where an element's atoms differ by 0.05 e or more.", "A Bader charge is not an oxidation state: in a salt it's usually smaller, and in an alloy it also counts how the atoms share the space.", "Our own script averages the atoms' charges, and gives any maximum of the density on a bond between two like atoms of a non-metal or metalloid to those atoms.", "The remaining notes are on the crystal's structure and ground state.", "In our tests on oxides of divalent Mn or Ni, the gap in r²SCAN with a U was mostly too narrow, by up to 1.8 eV.", "r²SCAN+U can choose the wrong magnetic order, or give one to a crystal that really has none."], "structure": {"cell": {"a": 7.323, "b": 7.58, "c": 9.396, "beta": 111.93}, "sites": [["Ca", "2a", 0, 0, 0], ["Ni", "2b", 0.5, 0, 0], ["Ni", "4e", 0.3154, 0.1272, 0.4751], ["P", "4e", 0.0968, 0.0663, 0.7029], ["P", "4e", 0.3802, 0.7049, 0.1915], ["O", "4e", 0.1093, 0.5262, 0.8054], ["O", "4e", 0.1212, 0.1934, 0.5873], ["O", "4e", 0.173, 0.623, 0.1749], ["O", "4e", 0.2269, 0.1196, 0.8693], ["O", "4e", 0.3307, 0.6212, 0.6065], ["O", "4e", 0.4713, 0.5765, 0.1125], ["O", "4e", 0.4903, 0.7133, 0.3643]], "relaxed_in": "r²SCAN+U (U = 2.4 eV on Ni)", "starting_structure": "a calculated one from the Materials Project"}, "values": {"mean_charges_e": {"Ca": 1.7, "Ni": 1.43, "P": 3.88, "O": -1.54}, "charges_of_unlike_sites_e": {"O1": -1.53, "O2": -1.54, "O3": -1.63, "O4": -1.53, "O5": -1.53, "O6": -1.5, "O7": -1.5}, "mean_basin_volumes_Å3": {"Ca": 12.6, "Ni": 9.0, "P": 2.8, "O": 13.7}}, "ground_state": {"method": "r²SCAN+U", "program": "our DFT code", "energy_above_hull_meV_per_atom": 0, "magnetic_order": "antiferromagnetic"}, "run_times": {"this_property": ["Our DFT code, r²SCAN+U single point with Bader charges (44 atoms, 90 k-points, spin-polarised): 2.5 min on 16 vCPUs (AMD EPYC)."]}}